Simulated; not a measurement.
{"fragment": "Hacac", "formula": "C5H8O2", "abbreviations": {"Hacac": "acetylacetone (enol), C5H8O2"}, "face": "Ru(10-15)", "about": "Part of a network of reactions for the thermal atomic layer deposition of Ru on itself. The slab was cut from the crystal at rev-vdW-DF2's lattice (a = 2.711, c = 4.276 Å), and is 7.2 Å thick, with its lowest 50% of atoms held. It has narrow (0001) terraces, between steps of both close-packed sorts. In rev-vdW-DF2's tests of this slab with Cl, CO and an adatom, a finer k-mesh than the energies' moved an energy of adsorption by up to 0.01 eV (0.6%), a wider cell (where the site was the same) by 0.01 eV (0.6%), and more held layers by 0.13 eV (7.0%), where the percentages are of those energies' mean size.", "method": "Plane-wave PAW DFT. rev-vdW-DF2 made the structures and vibrations, from starts that learned potentials proposed, and r²SCAN+rVV10, optB88-vdW and RPBE are single points on those structures. optB88-vdW is close kin to rev-vdW-DF2, so their agreement shows little, and RPBE has no dispersion, so it binds large fragments too weakly. A star marks what is adsorbed. Each fragment is alone in its cell on a clean face, where a film that grows is crowded and rough. Energies are electronic, with no zero-point energy unless they say so. The slab is Ru80, with its lowest 40 atoms held, in a cell of 1.35 nm² by 25 Å, with a dipole correction. Its k-mesh is 2×2 shifted for structures and 3×3 for energies, which are extrapolated from a Gaussian smearing of 0.2 eV. Each energy had a search for lower electronic states. rev-vdW-DF2's also tested for a magnet, and the other methods have spin only where it found one. Free molecules and solids were relaxed in rev-vdW-DF2 too, in cells and meshes of their own, and each method has one cutoff for them and the slab. Atoms count as bonded within 1.22 times the sum of their covalent radii plus 0.1 Å, and hollows of different stacking aren't told apart. Wavenumbers are with the slab held still, so by the reduced mass the stretch of a bond to one of its atoms is too low, by up to about half where that atom is much the lighter.", "search": "The learned potential PET-MAD relaxed 112 starts, which were made by docking it at random sites. It then tried 96 changes to the lowest. Another learned potential relaxed 144 more starts. DFT relaxed 5 of the proposed structures.", "known_errors": ["Against 9 binding energies of H, O and small molecules on Ru, Rh and Ir, derived from measurements, the mean absolute error was 0.33 eV (29% of the mean size) in rev-vdW-DF2, 0.49 (43%) in r²SCAN+rVV10, 0.33 (29%) in optB88-vdW and 0.29 (25%) in RPBE. In rev-vdW-DF2, all of them were too strong. RPBE's error is mostly that of NH₃ and two alkanes, which it binds too weakly or not at all. In rev-vdW-DF2, 7 differences between them of over 0.2 eV (0.61 on average) were 25% off, and 100% had the right sign. So rev-vdW-DF2 missed our pass mark (0.2 eV and 25%, with differences under 50% off and 85% right in sign). Trends between faces are barely tested. No measured case had a halogen, a precursor or a large ligand, or was on Mo or a compound.", "A random 75 early fragments were searched again, about three times as hard and from another seed. In rev-vdW-DF2 that found a state over 0.1 eV lower (3% of a mean formation energy) in 6 of them, by at most 0.8 eV. The larger ones among them had had about 50 to 65 starts on PET-MAD, where later ones have 112."], "adsorption_energy_eV": {"reaction": "Hacac(g) → Hacac*", "rev-vdW-DF2": -2.41, "r²SCAN+rVV10": -2.87, "optB88-vdW": -2.43, "RPBE": -0.82, "range": "2.05 eV, 96% of their mean size (0.46 eV without RPBE)", "signs": "agree"}, "formation_energy_eV": {"reaction": "5 CH4(g) + 2 H2O(g) → Hacac* + 8 H2(g)", "rev-vdW-DF2": 2.89, "r²SCAN+rVV10": 3.16, "optB88-vdW": 2.79, "RPBE": 5.3, "range": "2.51 eV, 71% of their mean size (0.37 eV without RPBE)", "signs": "agree"}, "desorption": {"about": "Whole, by detailed balance with an ideal gas, assuming that every collision sticks with no barrier, on 15 sites a nm². It may react sooner. The adsorbate's atoms vibrate harmonically on a rigid slab, with imaginary modes and those under 50 cm⁻¹ raised to that, which understates the entropy of what is loosely bound.", "°C": [200, 300, 400], "rev-vdW-DF2_zero_point_change_on_adsorbing_eV": 0.0, "free_energy_of_adsorption_at_10_Pa_eV": {"rev-vdW-DF2": [-0.97, -0.68, -0.39], "r²SCAN+rVV10": [-1.43, -1.13, -0.85], "optB88-vdW": [-0.99, -0.7, -0.41], "RPBE": [0.62, 0.92, 1.2]}, "log10_rate_constant_per_s": {"rev-vdW-DF2": [-6.4, -2.1, 0.9], "r²SCAN+rVV10": [-11.3, -6.1, -2.5], "optB88-vdW": [-6.7, -2.3, 0.8], "RPBE": [10.6, 11.9, 12.9], "range": [21.9, 18.0, 15.4], "range_without_RPBE": [4.9, 4.0, 3.4]}}, "in_rev-vdW-DF2": {"bonded": "O to 1 Ru (×2); C to 1 Ru (×2)", "bonds_to_the_slab_Å": {"O6–Ru(s)": [2.05], "C7–Ru(s)": [2.2], "C9–Ru(s)": [2.14], "O14–Ru(s)": [2.27]}, "own_bonds_Å": {"C1–C5": 1.51, "C5–O6": 1.31, "C5–C7": 1.43, "C7–C9": 1.44, "C9–C10": 1.5, "C9–O14": 1.45}, "bader_charge_e": -0.46, "bader_charges_e": {"C1": 0.01, "C5": 0.67, "O6": -1.08, "C7": -0.13, "C9": 0.29, "C10": 0.02, "O14": -1.04}, "work_function_eV": {"clean": 4.87, "with_it": 4.4}, "d_band_centre_of_the_bonded_atoms_when_clean_eV": -1.32, "largest_move_of_a_slab_atom_Å": 0.07, "wavenumbers_cm-1": "54 69 94 116 153 172 212 228 257 313 327 363 393 450 486 552 566 587 773 816 866 936 984 987 1011 1055 1131 1168 1310 1337 1344 1352 1400 1413 1419 1422 1447 2892 2928 2948 2999 3036 3040 3061 3485", "poses_and_their_eV_above_it_on_the_structures_mesh": [["O to 1 Ru (×2); C to 1 Ru (×2)", 0.0], ["O to 1 Ru (×2); C to 1 Ru (×2)", 0.06], ["C to 1 Ru (×3); O to 1 Ru", 0.18], ["C to 1 Ru (×3); O to 1 Ru (×2)", 0.31], ["C to 1 Ru (×3); O to 1 Ru (×2)", 0.5]], "structure_Å": "C1 0.00 0.00 2.58; H2 -0.03 -0.13 3.67; H3 0.63 0.87 2.35; H4 0.44 -0.90 2.13; C5 -1.42 0.19 2.10; O6 -2.14 -0.90 1.92; C7 -1.94 1.52 2.07; H8 -1.26 2.31 2.38; C9 -3.30 1.87 1.72; C10 -4.51 1.12 2.20; H11 -5.40 1.40 1.62; H12 -4.35 0.04 2.10; H13 -4.69 1.36 3.27; O14 -3.47 3.31 1.82; H15 -4.42 3.50 1.64; Ru(s) -1.97 -1.26 -0.09; Ru(s) -2.27 1.45 -0.10; Ru(s) -2.57 4.09 -0.12"}, "run_times": ["a search for a fragment's poses with the learned potential PET-MAD (95 atoms): 847 s on 16 vCPUs (AMD EPYC).", "relaxations with a learned potential, and not DFT (95 atoms): 34 s on one shared H100.", "rev-vdW-DF2 relaxation of a slab, 6 runs (80 to 95 atoms): 45 to 1,024 s each on 16 vCPUs (AMD EPYC, Intel Xeon).", "rev-vdW-DF2 single point on a slab, with a search for lower electronic states, 3 runs (80 to 95 atoms): 31 to 518 s each on 16 vCPUs (AMD EPYC).", "r²SCAN+rVV10 single point on a slab, with a search for lower electronic states, 2 runs (80 to 95 atoms): 170 to 784 s each on 16 vCPUs (AMD EPYC, Intel Xeon).", "optB88-vdW single point on a slab, with a search for lower electronic states, 2 runs (80 to 95 atoms): 45 to 70 s each on 16 vCPUs (AMD EPYC).", "RPBE single point on a slab, with a search for lower electronic states, 2 runs (80 to 95 atoms): 39 to 63 s each on 16 vCPUs (AMD EPYC).", "rev-vdW-DF2 force constants of an adsorbate by finite differences in the DFT code, 3 runs (95 atoms): 941 to 1,606 s each on 16 vCPUs (AMD EPYC, Intel Xeon)."]}